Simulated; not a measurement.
{"formula": "CuFe3Cr8S16", "space_group": "P-4m2", "property": "plasma frequency and Fermi velocity", "method": {"name": "r²SCAN", "program": "The DFT code and BoltzTraP2 26.3.1", "known_error": "In our tests on 28 metals, its plasma frequencies missed the measured ones by 13% in the median and were mostly too high, most of all in the magnets Fe and FeSn, at 1.7 and 2.6 times the measured."}, "notes": ["BoltzTraP2 interpolated the bands from 126 irreducible k-points. The sums over the Fermi surface are at 300 K, without spin–orbit coupling. The plasma frequency is Drude's, unscreened. All electrons are taken to have one mean free path λ, which isn't calculated. Correlations that make electrons heavier are left out.", "These are the figures of the magnetic order that is given, and can change much with that order.", "The remaining notes are on the crystal's structure and ground state.", "Without a U, r²SCAN can turn an insulating sulfide or selenide with moments into a metal, as r²SCAN did GaV₄S₈ in our tests, though most such metals had no gap in HSE06 either.", "r²SCAN can give a metal moments that are too large, or that the real one lacks, and can choose the wrong order."], "structure": {"cell": {"a": 7.029, "c": 9.934}, "sites": [["Cu", "1a", 0, 0, 0], ["Fe", "1c", 0.5, 0.5, 0.5], ["Fe", "2g", 0, 0.5, 0.2479], ["Cr", "4j", 0.2496, 0, 0.3722], ["Cr", "4k", 0.2459, 0.5, 0.8749], ["S", "4j", 0.2342, 0, 0.6172], ["S", "4j", 0.2664, 0, 0.1323], ["S", "4k", 0.2314, 0.5, 0.6335], ["S", "4k", 0.2664, 0.5, 0.1164]], "relaxed_in": "r²SCAN", "starting_structure": "a calculated one from the Materials Project"}, "values": {"plasma_frequency_eV": 0.6, "rms_fermi_velocity_1e5_m_per_s": 0.8, "resistivity_times_mean_free_path_1e-16_ohm_m2": 124, "lowest_plasma_frequency_eV": 0.52, "highest_plasma_frequency_eV": 0.74, "resistivity_times_mean_free_path_along_best_axis_1e-16_ohm_m2": 85.8, "resistivity_times_mean_free_path_along_worst_axis_1e-16_ohm_m2": 159, "spin_polarisation_of_current_percent": 100}, "ground_state": {"method": "r²SCAN", "program": "dft", "energy_above_hull_meV_per_atom": 0, "magnetic_order": "ferrimagnetic"}, "notes_on_the_results": {"notes": ["The plasma frequency is 0.52 eV in the ab plane and 0.74 along c, with a root mean square of 0.60.", "The resistivity times λ is 159 × 10⁻¹⁶ Ω m² in the ab plane and 85.8 along c, with a harmonic mean of 124.", "The mean plasma frequency is 0.60 eV for the majority spin and 0.00 eV for the minority spin, which add in squares. In these sums the two spins have 0.38 and 0.00 states per eV and atom. With one relaxation time, the current's spin polarisation is 100%, in favour of the majority spin."]}, "run_times": {"this_property": ["r²SCAN single point with band energies, 7 runs (28 atoms, 200 k-points, spin-polarised): from 67 s (bands at 24 k-points) to 4.0 min (bands at 160 k-points) on 16 vCPUs (AMD EPYC), summing to 19 min.", "BoltzTraP2, band interpolation and Boltzmann transport, 3 runs (28 atoms): from 2 s (12 bands, 24 irreducible k-points) to 3 s (13 bands, 126 irreducible k-points) on 4 vCPUs (Intel Xeon), summing to 7 s.", "Together these used 5.0 vCPU-hours."]}}